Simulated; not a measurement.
{"formula": "MgXe2", "space_group": "P4/nmm", "property": "Bader charges", "method": {"name": "r²SCAN+rVV10, with Bader's analysis of the density", "program": "our DFT code", "known_error": "In our tests on over 100 crystals, our DFT code's and VASP's mean charges of an element differed by 0.01 e in the median, and by about 0.3 e at most, in perchlorates, where our DFT code's match a calculation with all the electrons."}, "notes": ["A Bader charge is not an oxidation state: in a salt it's usually smaller, and in an alloy it also counts how the atoms share the space.", "Our own script averages the atoms' charges, and gives any maximum of the density on a bond between two like atoms of a non-metal or metalloid to those atoms.", "Electrons between the atoms, as in an electride, count as an atom's unless the density has a maximum there.", "The values leave out spin–orbit coupling."], "caution": "The crystal's structure or ground state is in some doubt; see the notes after the results.", "values": {"mean_charges_e": {"Mg": 0.03, "Xe": -0.01}, "mean_basin_volumes_Å3": {"Mg": 40.6, "Xe": 52.8}}, "structure": {"origin_choice": 2, "cell": {"a": 3.944, "c": 18.958}, "sites": [["Mg", "2c", 0.25, 0.25, 0.0339], ["Xe", "2c", 0.25, 0.25, 0.4133], ["Xe", "2c", 0.25, 0.25, 0.7604]], "relaxed_in": "r²SCAN+rVV10", "starting_structure": "a calculated one from the Open Quantum Materials Database"}, "ground_state": {"method": "r²SCAN+rVV10", "program": "our DFT code", "energy_above_hull_meV_per_atom": 306, "magnetic_order": "none"}, "notes_on_the_results": {"notes": ["The remaining notes are on the crystal's structure and ground state.", "The crystal's relaxation moved far from the starting structure."]}, "run_times": {"this_property": ["Our DFT code, r²SCAN+rVV10 single point with Bader charges (6 atoms, 324 k-points): 39 s on 4 vCPUs (Intel Xeon)."]}}